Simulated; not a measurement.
{"formula": "ScPtGaAl", "space_group": "Cmc2_1", "property": "orbital make-up of the electronic states", "method": {"name": "r²SCAN, with Löwdin's projections of the states", "program": "our DFT code", "known_error": "In our tests on 61 crystals, our DFT code and VASP agreed within 0.05 eV on a centre and 1 point on a share nine times in ten, but another choice of orbitals often changes a share by 10 to 60% of itself, and typically moves a centre by 0.1 eV, or by 0.3 for an early metal's d and 0.7 for a metal's p."}, "notes": ["Our DFT code projects the states on free atoms' orbitals, made orthogonal by Löwdin's method, and our own script averages over energy, so counts and shares are approximate.", "A shell's centre is the mean energy of the middle 80% of its filled states, over all its element's atoms, and its marks are the means around their 10% and 90% points. Its count includes its share of the bonds, so a formally empty shell has one too.", "Energies are from the Fermi level, and states are counted down to −12 eV, or −17 for Sc 3d, Ga 4s, Ga 4p and Al 3p. A shell may have gaps between its marks, so its centre is a mean and needn't be a level. Weight in a distant band can pull a mark far out, and the centre too.", "Densities of states are of both spins, and are converged to about 5%, except beside narrow peaks and in dips. Those at the Fermi level are averaged over about 0.1 eV, so beside a steep edge they take in its tail.", "The rest of the states lies in shells that aren't named, such as most elements' outer s, or in no orbital, as between the atoms. Most metals' empty p shells aren't projected on, so their neighbours' counts and shares take in part of that weight.", "The d shell of Sc is wide enough to take in part of the neighbours' states, so its weight in the filled states and at the Fermi level can be too high.", "These states are calculated without spin–orbit coupling, which would split Pt 5d."], "values": {"filled_shells": {"Sc 3d": {"electrons_per_atom": 1.8, "centre_eV": -2.09, "lower_mark_eV": -5.9, "upper_mark_eV": -0.2}, "Pt 5d": {"electrons_per_atom": 9.0, "centre_eV": -4.1, "lower_mark_eV": -5.6, "upper_mark_eV": -2.4}, "Ga 4s": {"electrons_per_atom": 1.1, "centre_eV": -7.01, "lower_mark_eV": -9.4, "upper_mark_eV": -2.2}, "Ga 4p": {"electrons_per_atom": 2.5, "centre_eV": -3.34, "lower_mark_eV": -7.0, "upper_mark_eV": -0.6}, "Al 3p": {"electrons_per_atom": 2.3, "centre_eV": -3.49, "lower_mark_eV": -7.9, "upper_mark_eV": -0.6}}, "states_at_the_fermi_level_per_eV_per_atom": 0.34, "mean_states_per_eV_per_atom_in_ranges_from_the_fermi_level": {"−1.5 to 0 eV": 0.52, "−0.3 to 0 eV": 0.45, "0 to 0.3 eV": 0.3, "0 to 1.5 eV": 0.41}, "shares_at_the_fermi_level_percent": {"Sc 3d": 46, "Ga 4p": 16, "Al 3p": 16, "Pt 5d": 10, "Ga 4s": 1, "the rest": 9}, "states_at_the_fermi_level_per_eV_per_atom_of_its_element": {"Sc 3d": 0.63, "Pt 5d": 0.14, "Ga 4s": 0.017, "Ga 4p": 0.22, "Al 3p": 0.22}}, "structure": {"cell": {"a": 4.185, "b": 9.751, "c": 6.679}, "sites": [["Sc", "4a", 0, 0.0773, 0], ["Pt", "4a", 0, 0.207, 0.5007], ["Ga", "4a", 0, 0.3732, 0.7956], ["Al", "4a", 0, 0.3598, 0.1952]], "relaxed_in": "r²SCAN", "starting_structure": "a calculated one from the Open Quantum Materials Database"}, "ground_state": {"method": "r²SCAN", "program": "our DFT code", "energy_above_hull_meV_per_atom": 26, "magnetic_order": "none"}, "notes_on_the_results": {"notes": ["Within 1.5 eV of the Fermi level the density of states, per eV and atom and averaged over about 0.1 eV, is highest (0.84) at +1.35 eV. Within 1.5 eV of the Fermi level it is lowest (0.19) at +0.60 eV."]}, "run_times": {"this_property": ["Our DFT code, r²SCAN single point with density of states (8 atoms, 486 k-points, 2,890-point k-mesh for the density of states): 34 s on 16 vCPUs (AMD EPYC)."]}}